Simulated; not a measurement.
{"formula": "YGe2", "space_group": "Cmmm", "property": "surface energy and work function", "of": {"face": "(1 1 0)", "terminations": ["Ge, with Ge at 0.19 Å and Ge at 0.59 Å beneath it as cut", "Ge, with Y at 0.34 Å beneath it as cut"]}, "method": {"name": "r²SCAN on a slab", "program": "dft", "known_error": "In our r²SCAN tests, work functions were 0.2 eV too low on average and up to 0.7 (37 faces of 16 crystals), and five elements' mean surface energies within 21% of measurement; compounds' are untested."}, "notes": ["The surface stress is rough: in our test on one face of a metal, it went from 0.8 to 1.9 N/m with the mesh and the thickness.", "The cut breaks 28.2 Y–Ge (2.98 to 3.46 Å) and 6.3 Ge–Ge (2.50 to 2.83 Å) bonds per nm², for the two new faces together.", "The slab's two sides differ, so its energy and stress are their means, and any pair of numbers is in the order of the terminations.", "The slab is bare and stoichiometric. A learned potential (PET-OMat) chose its cut and starting positions, from which r²SCAN relaxed it, with its middle held. A reconstruction may have been missed, and no other thickness was tried."], "caution": "Some of these results are doubtful; see the notes after them.", "values": {"mean_surface_energy_J_per_m2": 1.05, "work_function_eV": [4.91, 3.32], "mean_tensile_surface_stress_averaged_over_directions_N_per_m": 0.4, "outer_atoms_move_out_from_slab_middle_A": [{"Ge": -0.12}, {"Ge": -0.15}]}, "structure": {"cell": {"a": 4.051, "b": 31.938, "c": 3.961}, "sites": [["Y", "4i", 0, 0.4299, 0], ["Y", "4j", 0, 0.3126, 0.5], ["Ge", "2a", 0, 0, 0], ["Ge", "2c", 0.5, 0, 0.5], ["Ge", "4i", 0, 0.1478, 0], ["Ge", "4i", 0, 0.2271, 0], ["Ge", "4j", 0, 0.0995, 0.5]], "relaxed_in": "r²SCAN", "starting_structure": "a calculated one from the Materials Cloud three-dimensional crystals database, as copied in the data set Massive Atomic Diversity", "slab": {"atoms": 36, "thickness_A": 12.1, "surface_cell": {"a": 3.96, "b": 16.1, "gamma": 90.0}}}, "ground_state": {"method": "r²SCAN", "program": "dft", "energy_above_hull_meV_per_atom": 75, "magnetic_order": "none"}, "notes_on_the_results": {"notes": ["Relaxing moves Ge atoms by up to 1.2 Å, so the values are of a face that has rearranged, and may no longer end as it was cut.", "Another cut of this face gives 1.06 J/m².", "Another cut of this face gives 1.06 J/m², as the mean of its two sides.", "The remaining notes are on the crystal's structure and ground state.", "Another structure of this formula, one built by analogy with a form of TmGe₂, in space group Cmcm, lies 42 meV per atom below the crystal."]}, "run_times": {"this_property": ["The learned potential PET-OMat, first guess at the structure, which DFT may not use (12 atoms): 9 s on 4 vCPUs (Intel Xeon).", "The learned potential PET-OMat, screening and relaxations of candidate slabs, 3 runs (at most 112 atoms): from 44 s (1 face) to 7.9 min (15 faces) on 16 vCPUs, summing to 9.8 min.", "r²SCAN relaxation in a fixed cell, 5 runs (cell with vacuum): from 42 s (12 atoms, 90 k-points, 4 steps) to 32 min (72 atoms, 20 k-points, 6 steps) on 16 vCPUs, summing to 78 min.", "r²SCAN single point, 9 runs: from 26 s (12 atoms, 196 k-points, cell with vacuum) to 17 min (72 atoms, 28 k-points, cell with vacuum) on 16 vCPUs, summing to 30 min.", "Together these used 31 vCPU-hours.", "These runs were for 5 cuts of its faces together."]}}